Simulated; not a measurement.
{"formula": "BaNb2V2O11", "space_group": "R-3m", "property": "vacancy", "of": {"defect": "Ba vacancy", "charge": 0}, "method": {"name": "r²SCAN supercell, relaxed in a fixed cell", "program": "dft", "known_error": "In 25 pure metals the vacancy's energy was 0.3 eV from the measured one on average and up to 1.1 eV off, and five vacancies other than O's in compounds with a gap were 0.2 to 1.1 eV too low; no alloy or metallic compound was checked, and of magnetic compounds only two oxides, whose O vacancies were 0.3 and 0.9 eV too high."}, "notes": ["Only the neutral defect was calculated, though in a crystal with a gap a charged one may cost less.", "The remaining notes are on the crystal's structure and ground state.", "In our tests on thirteen oxides of pentavalent V, the gap in r²SCAN was from 13% narrower than the measured one to 30% wider, and more often wider."], "structure": {"cell": {"a": 5.556, "c": 28.258}, "sites": [["Ba", "3a", 0, 0, 0], ["Nb", "6c", 0, 0, 0.1306], ["V", "6c", 0, 0, 0.3982], ["O", "6c", 0, 0, 0.3402], ["O", "9d", 0.5, 0, 0.5], ["O", "18h", 0.1616, 0.8384, 0.0831]], "relaxed_in": "r²SCAN", "starting_structure": "a calculated one from the Materials Project"}, "values": {"formation_energy_with_its_atom_put_in_its_element_eV": null, "element_as": null, "change_of_net_moment_muB": null}, "ground_state": {"method": "r²SCAN", "program": "dft", "energy_above_hull_meV_per_atom": 0, "magnetic_order": "none"}, "notes_on_the_results": {"notes": ["Its energy isn't settled. One Nb lies 6.6 Å away, about as far as the supercell reaches, yet its bond to one O, which is 4.9 Å from the defect, goes from 2.05 to 2.48 Å. So the distortion may be that of the defect and its copies together, and a lone one's may differ. In a supercell of 64 atoms that repeats every 11.1 Å, the calculation gave 10.74 eV for the vacancy, against bcc Ba (space group Im-3m). The vacancy is set against the supercell relaxed without it, which lies 0.06 eV under the undistorted crystal. A lone vacancy's energy in this crystal may be very different, so nothing here counts as a value. A learned potential (PET-OMat) finds the crystal itself ready to distort, as DFT does, so DFT started from the undistorted crystal. There was no general search for other minima, and one may be lower. Four further starting structures for DFT had a new bond between two of the vacancy's anions. One of those gave the lowest form. Its lead over the other forms may include the crystal's own gain."]}, "run_times": {"this_property": ["The learned potential PET-OMat, relaxations of a supercell with a vacancy (63 atoms, 1 defect position): 1.8 min on 16 vCPUs (Intel Xeon).", "r²SCAN relaxation in a fixed cell, 7 runs (9 k-points): from 21 s (63 atoms, 8 steps) to 70 s (63 atoms, 15 steps) on 16 vCPUs, summing to 6.5 min.", "r²SCAN single point, 12 runs: from 19 s (63 atoms, 9 k-points, spin-polarised) to 77 s (63 atoms, 16 k-points) on 16 vCPUs, summing to 7.3 min.", "r²SCAN single point, 2 runs (16 atoms): 5 s (36 k-points) and 9 s (64 k-points) on 4 vCPUs (AMD EPYC).", "Together these used 4.2 vCPU-hours.", "Its runs, timed or not, include those on the perfect crystal, but not any shared ones behind its element's energy."]}}